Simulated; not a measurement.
{"formula": "Rb2Ba2NpO6", "space_group": "C2/m", "property": "effective masses", "method": {"name": "r²SCAN without spin–orbit coupling or phonons, as the bare bands' conductivity masses, averaged over each edge's carriers at 300 K", "program": "The DFT code and BoltzTraP2 26.3.1"}, "notes": ["A carrier's mass is the harmonic mean over directions.", "The distance to the next band is the least at one k-point, among the states within 0.1 eV of the edge.", "A density-of-states mass is that of one band with both spins which would hold as many carriers.", "The moments are held in their order, which a real crystal may have lost at 300 K. Another order, even of nearly the same energy, can halve or double a heavy mass.", "Values are capped at 50 mₑ. A heavier mass is only rough, and the interpolation's noise can make it far too light.", "In reality an actinide's 5f bands are much changed by spin–orbit coupling and by correlation, which are left out, so the figures for any edge that is made of them are only a rough guide.", "Coordinates of k are in the reciprocal axes of the conventional cell.", "The remaining notes are on the crystal's structure and ground state.", "A partly filled 5f shell has several states in r²SCAN, and a calculation can end in one that is up to 0.1 eV per atom above the lowest, with another gap and another ranking of the magnetic orders.", "The ground state's moments on neptunium are the spins alone, without the orbital moments that spin–orbit coupling brings. The real moments on neptunium, and their order, may be quite different, or they may vanish.", "r²SCAN puts the filled 5f levels of neptunium too high and the empty ones too low, so the real gap may be much wider than r²SCAN's, as it was by 1.5 to 2 eV in our tests of three dioxides.", "With spin–orbit coupling a gap in r²SCAN is usually too narrow, so it needn't be nearer the real one than the gap without.", "r²SCAN can choose the wrong magnetic order, or give one to a crystal that really has none."], "caution": "Some of these results are doubtful; see the notes after them.", "values": {"electron_mass_mₑ": 14, "electron_masses_by_direction_mₑ": {"at 5° from the normal to the bc plane": 11, "at 5° from c": 16, "along b": 18}, "electron_density_of_states_mass_mₑ": 5.3, "effective_density_of_conduction_states_at_300_K_per_cm3": 3e+20, "conduction_bottom_at": "zone-boundary point k = (0, 1, 0)", "distance_to_the_next_conduction_band_of_its_spin_eV": 0.0, "distance_to_the_conduction_bottom_of_the_other_spin_eV": 0.1, "hole_mass_mₑ": "over 50", "hole_masses_by_direction_mₑ": {"along a": "over 50", "along b": "over 50", "normal to the ab plane": "over 50"}, "hole_density_of_states_mass_mₑ": 24, "effective_density_of_valence_states_at_300_K_per_cm3": 3e+21, "valence_top_at": "Γ", "distance_to_the_next_valence_band_of_its_spin_eV": 0.84, "distance_to_the_valence_top_of_the_other_spin_eV": 0.8}, "structure": {"cell": {"a": 6.683, "b": 11.102, "c": 6.847, "beta": 106.59}, "sites": [["Rb", "4g", 0, 0.1639, 0], ["Ba", "4h", 0, 0.3383, 0.5], ["Np", "2c", 0, 0, 0.5], ["O", "4i", 0.2, 0, 0.3179], ["O", "8j", 0.1821, 0.1387, 0.6689]], "relaxed_in": "r²SCAN", "starting_structure": "a calculated one from the Alexandria database"}, "ground_state": {"method": "r²SCAN", "program": "dft", "energy_above_hull_meV_per_atom": 21, "magnetic_order": "ferromagnetic", "kind_of_order_is_decided_in_this_method": false}, "notes_on_the_results": {"notes": ["Holes, whose edge lies at Γ: 720 mₑ along a, 960 along b and 31000 normal to the ab plane, with a harmonic mean of 1200. Their density-of-states mass, that of one band with both spins which would hold as many carriers as all their valleys do, is 24.5 mₑ. At the edge's own wavevector, the next band of its spin lies 0.97 eV lower. Among the states within 0.1 eV of the edge, that vertical distance falls to about 0.84 eV. The other spin's edge lies about 0.80 eV lower.", "HSE06 puts the valence top at zone-boundary point k = (0, 1, 0), so the holes' masses may differ from these.", "The gap of these bands, 2.21 eV, is well under HSE06's, 4.14, so their edges may be other states than the real ones, or have other shapes.", "The remaining notes are on the crystal's structure and ground state.", "The magnetic order is undecided, since the lowest states are too close to rank with confidence."], "on_the_method": {"known_error": "We have no test on magnets or on bands as narrow as its electrons' and holes', whose masses depend strongly on the functional, and whose real carriers often hop as small polarons."}}, "run_times": {"this_property": ["r²SCAN single point with band energies, 4 runs (11 atoms, 192 k-points, spin-polarised): from 29 s (bands at 67 k-points) to 74 s (bands at 320 k-points) on 16 vCPUs (Intel Xeon), summing to 3.8 min.", "BoltzTraP2, band interpolation and Boltzmann transport (11 atoms, 10 bands, 217 irreducible k-points): 6 s on 4 vCPUs (Intel Xeon).", "Together these used 61 vCPU-minutes."]}}